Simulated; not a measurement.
{"formula": "Zr2Ag", "space_group": "P4/nmm", "property": "Bader charges", "method": {"name": "r²SCAN, with Bader's analysis of an all-electron density by linearised augmented plane waves (LAPW), on the structure that was relaxed by PAW", "program": "The DFT code, after a first analysis in the DFT code", "known_error": "LAPW is used since a first analysis by PAW showed a very flat density between the atoms. There a small change of the density can create, remove or multiply the electrons outside the atoms, and the DFT code warns that even a small error or strain can change an atom's charge by over 1 e. We give no figure for LAPW's own error, and these values are for one functional, one volume and one k-mesh, and for its default basis. A larger basis can still change or remove a faint maximum."}, "notes": ["Sites are numbered by element in the order of the structure's list, and are given only where an element's atoms differ by 0.05 e or more.", "A Bader charge is not an oxidation state: in a salt it's usually smaller, and in an alloy it also counts how the atoms share the space.", "Our own script averages the atoms' charges, and gives any maximum of the density on a bond between two like atoms of a non-metal or metalloid to those atoms.", "Electrons between the atoms, as in an electride, count as an atom's unless the density has a maximum there."], "structure": {"origin_choice": 2, "cell": {"a": 3.398, "c": 10.984}, "sites": [["Zr", "2c", 0.25, 0.25, 0.0964], ["Zr", "2c", 0.25, 0.25, 0.7217], ["Ag", "2c", 0.25, 0.25, 0.431]], "relaxed_in": "r²SCAN", "starting_structure": "a calculated one from the Alexandria database"}, "values": {"mean_charges_e": {"Zr": 0.38, "Ag": -0.75}, "charges_of_unlike_sites_e": {"Zr1": 0.19, "Zr2": 0.57}, "mean_basin_volumes_Å3": {"Zr": 21.3, "Ag": 20.8}}, "ground_state": {"method": "r²SCAN", "program": "dft", "energy_above_hull_meV_per_atom": 65, "magnetic_order": "none"}, "notes_on_the_results": {"notes": ["LAPW finds no maxima of the density that belong to no atom, but a small change of the density could create some.", "A run by PAW on the same build, with a cutoff of 700 eV, has no electrons outside the atoms, and the same charges within 0.01 e.", "The remaining notes are on the crystal's structure and ground state.", "The crystal lies 65 meV per atom above another structure of this formula, a measured one (COD 1509570) in space group I4/mmm."]}, "run_times": {"this_property": ["r²SCAN single point with Bader charges (6 atoms, 726 k-points): 32 s on 4 vCPUs (Intel Xeon).", "r²SCAN all-electron LAPW single point with Bader charges (6 atoms, 726 k-points): 97 s on 4 vCPUs (Intel Xeon).", "r²SCAN single point with Bader charges (6 atoms, 726 k-points, 700 eV cutoff): 22 s on 4 vCPUs (Intel Xeon).", "Together these used 10 vCPU-minutes."]}}